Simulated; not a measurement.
{"formula": "Ru5Pt", "space_group": "P-62m", "property": "surface energy and work function", "of": {"face": "(0 0 0 1)", "terminations": ["3 Ru, with Ru2Pt at 2.15 Å beneath it as cut", "Ru2Pt, with 3 Ru at 2.15 Å beneath it as cut"]}, "method": {"name": "r²SCAN on a slab", "program": "dft", "known_error": "In our r²SCAN tests, work functions were 0.2 eV too low on average and up to 0.7 (37 faces of 16 crystals), and five elements' mean surface energies within 21% of measurement; compounds' are untested."}, "notes": ["The surface stress is rough: in our test on one face of a metal, it went from 0.8 to 1.9 N/m with the mesh and the thickness.", "The cut breaks 31.3 Ru–Ru (2.65 Å) and 15.6 Ru–Pt (2.68 Å) bonds per nm², for the two new faces together.", "The slab's two sides differ, so its energy and stress are their means, and any pair of numbers is in the order of the terminations.", "The slab is bare and stoichiometric. A learned potential (PET-OMat) chose its cut and starting positions, from which r²SCAN relaxed it, with its middle held. A reconstruction may have been missed, and no other thickness was tried.", "The values leave out spin–orbit coupling."], "structure": {"cell": {"a": 4.705, "c": 4.307}, "sites": [["Ru", "2c", "1/3", "2/3", 0], ["Ru", "3g", 0.3401, 0, 0.5], ["Pt", "1a", 0, 0, 0]], "relaxed_in": "r²SCAN", "starting_structure": "a calculated one from the Alexandria database", "slab": {"atoms": 24, "thickness_A": 17.2, "surface_cell": {"a": 4.71, "b": 4.7, "gamma": 120.0}}}, "values": {"mean_surface_energy_J_per_m2": 2.67, "work_function_eV": [5.19, 5.21], "mean_tensile_surface_stress_averaged_over_directions_N_per_m": 4.3, "outer_atoms_move_out_from_slab_middle_A": [{"Ru": -0.06}, {"Ru": -0.1, "Pt": 0.03}]}, "ground_state": {"method": "r²SCAN", "program": "dft", "energy_above_hull_meV_per_atom": 19, "magnetic_order": "none"}, "run_times": {"this_property": ["The learned potential PET-OMat, first guess at the structure, which DFT may not use (6 atoms): 9 s on 4 vCPUs (AMD EPYC).", "The learned potential PET-OMat, screening and relaxations of candidate slabs, 3 runs (at most 112 atoms): from 32 s (1 face) to 1.9 min (13 faces) on 16 vCPUs, summing to 3.0 min.", "r²SCAN relaxation in a fixed cell, 6 runs (cell with vacuum): from 19 s (24 atoms, 64 k-points, 4 steps) to 5.2 min (60 atoms, 32 k-points, 5 steps) on 16 vCPUs, summing to 10 min.", "r²SCAN single point, 8 runs: from 13 s (24 atoms, 144 k-points, cell with vacuum) to 83 s (60 atoms, 60 k-points, cell with vacuum) on 16 vCPUs, summing to 7.7 min.", "r²SCAN single point, 3 runs (6 atoms): from 40 s (2,304 k-points) to 4.3 min (2,376 k-points) on 4 vCPUs (Intel Xeon), summing to 7.5 min.", "Together these used 6.1 vCPU-hours.", "These runs were for 6 cuts of its faces together."]}}